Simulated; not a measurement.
{"reaction": "[Zn(H₂O)₆]²⁺ + C₆H₁₂NO₄⁻ ⇌ [Zn(C₆H₁₂NO₄)(H₂O)₂]⁺ + 4 H₂O", "what": "Binding of C₆H₁₂NO₄⁻, to give Zn(II) with 1 × bicinate, at a net charge of +1", "ligand": {"name": "bicinate", "as_a_neutral_molecule": "C₆H₁₃NO₄", "SMILES_without_its_movable_protons,_and_with_its_donors_numbered": "[N:1](CC[O-:4])(CC[O-:5])CC([O-:2])=[O:3]"}, "about": "An equilibrium in water at 25 °C and infinite dilution, of the sort that decides what wet etches, cleans and polishes dissolve and keep in solution. A complex here has one central atom, and is given in its lowest form found, with whatever number of bound waters that has. Ions and ligands are crossed to fill series, so many of these species would really precipitate, polymerise or react further, or form too slowly to be seen, and none of that is considered.", "series": ["Binding of C₆H₁₂NO₄⁻, to give M(II) with 1 × bicinate, at a net charge of +1", "Binding of L, with a charge of −1, to give Zn(II) with 1 × L, at a net charge of +1", "Binding of C₆H₁₂NO₄⁻, to give Zn(II) with n × bicinate, at a net charge of +2 − n"], "method": {"solvent": "There are two models of the water, both inside a continuum. The fuller one gives each solute 12 explicit outer waters, beyond any that are bound to its centre. The other has no outer waters. The continuum has no hydrogen bonds, and hydrates small or highly charged ions too weakly, so without outer waters a reaction that neutralises charge is often too favourable by many powers of ten.", "structures": "The learned potential OrbMol-v2, with a cheap continuum and corrections from DFT, searched the number of bound waters, the donors, the protons' places, the shape and the conformation. The lowest forms were then relaxed in B3LYP-D4 by PySCF, in C-PCM water with SMD's radii, with def2-SVP on H to F, def2-TZVP on heavier atoms (less the main groups' f functions), and diffuse functions on N, chalcogens and halogens. They were ranked by their free energy in ωB97M-V, the main method, less 8 kJ/mol for each bound water, which is our estimate of its gain from outer waters. The lowest was given outer waters, as were any close second and any likely form with one or two more bound waters, which may last only among outer ones. The lowest of those was then taken, by that method and the potential's vibrations, or by DFT's own where those were in doubt. It's used in every method. The model with no outer waters uses the form from which that cluster was begun, which needn't be its own lowest. Except under its clusters, a species is described below as it is with no outer waters.", "outer_waters": "The learned potential searched about 250 arrangements of the outer waters on that form, and B3LYP-D4 relaxed the whole of the likeliest cluster in which the solute keeps its protons and ligands. Its vibrations are from one-sided differences of DFT's forces, less the potential's estimate of their anharmonic error. A solute X has the chemical potential of X(H₂O)₁₂, less that of (H₂O)₁₂ at a twelfth of the liquid's concentration. One minimum so stands for the liquid's many arrangements. Bound waters may come off as it relaxes, which leaves more than 12 outer ones, and those further ones are subtracted at water's own chemical potential. The solute's conformation isn't searched again among the waters, so it may keep an inner hydrogen bond that they would really open. A free ligand, or an ion with only water's ligands, usually has the mean of two or three independent searches. Any CCSD(T) value with outer waters is ωB97M-V's, plus what CCSD(T) changes in the reaction without them, in which each proton is for this counted as H₃O⁺ less H₂O. There is none if a species has another form among the waters.", "free_energies": "All methods share the terms for nuclear motion: a rigid rotor with B3LYP-D4's unscaled harmonic vibrations, from differences of its forces, with Grimme's free-rotor entropy for modes under about 100 cm⁻¹. Small imaginary wavenumbers, which waters' nearly free turns often give, count as real. The terms include the spin's multiplicity and the symmetry number, which for a complex and its clusters is that of its donors on the nearest ideal polyhedron, halved if it's chiral and its ligand isn't. A linear complex has the whole molecule's, if that is larger. Other forms, conformers and orbital degeneracy aren't counted. Solutes are at 1 mol/L, and water is the pure liquid.", "energies": "Final energies are single points by PySCF, in the def2-TZVPD basis with density fitting, in SMD's continuum of water at 25 °C, with SMD18's radii for Br and I and at least 2 Å for each metal. Elements past Kr have def2's scalar-relativistic core potentials, and there is no other relativity, no spin–orbit coupling and no counterpoise correction. The second continuum is C-PCM, with 1.2 times the van der Waals radii (1.32 Å for H, and at least 2.4 Å for metals) and no surface tensions. The values in a vacuum are on the same structures. There most ions with two or more negative charges don't bind their last electrons, which only the basis holds in.", "water": "With outer waters, a water molecule's chemical potential is the step from (H₂O)₁₂ to (H₂O)₁₃, by the means of about 16 searches of each. Without them, it's that of one molecule in the continuum, at 55.34 mol/L.", "properties": "Charges, spins and Wiberg's bond orders are of ωB97M-V's orbitals in SMD, in intrinsic atomic orbitals that are built on the free atoms' Hartree–Fock orbitals. The frontier levels are that calculation's too, where the lowest empty one is often a diffuse state, and the dipole is about the centre of mass.", "tests": "Of 464 species that were searched again with twice the starts, 13 came out over 14 kJ/mol lower with outer waters, which is 2.5 powers of ten in a constant, and 13 as much higher. The largest fall was 25 kJ/mol. Of 925 searches of outer waters on ions that had several, 1 ended over 25 kJ/mol above their middle one, or the lower of two. Such a stray is left out, but wouldn't be noticed in a complex with a ligand, which nearly always has only one. In 189 reactions with no outer waters, ωB97M-V/def2-QZVPPD was 2.9 kJ/mol from the main method on average (4.2% of their free energies' mean size). In 189 reactions with no outer waters, ωB97M-V by Psi4 was 0.9 kJ/mol from the main method on average (1.3% of their free energies' mean size).", "runs": "The runs below include those on rival forms, whose warnings needn't apply to the forms that are used."}, "results": [{"model": "with 12 outer waters", "equation": "[Zn(H₂O)₆]²⁺ + C₆H₁₂NO₄⁻ ⇌ [Zn(C₆H₁₂NO₄)(H₂O)₂]⁺ + 4 H₂O", "known_error": "Against 553 binding constants that were measured, or follow from measured constants, ωB97M-V's values with 12 outer waters were 2.5 powers of ten off on average (50% of their mean size), with a mean error of +1.8. The other methods' average misses were: PBE0-D3(BJ) 3.3, r²SCAN-D4 2.9, CCSD(T) 2.5 (on 131). Between like-charged cases that differ only in the ion or the ligand, the 2741 changes were off by 67% of their measured mean size, and 92% of the 1754 of a power of ten or more had the right sign. Within one oxidation state, the 2708 changes were off by 67% of their measured mean size, and 92% of the 1736 of a power of ten or more had the right sign. The check of ωB97M-V, whose marks were 2 powers of ten, 50% and 85%, was missed. For the 80 with a ligand that we class, like this one, as binding by three or more donors, the mean error was +6.2, with a standard deviation of 4.0. For the 137 with this case's charges, the mean error was +1.3, with a standard deviation of 2.0. For the 45 with this ion, the mean error was +2.7, with a standard deviation of 2.1. Too few have this ligand to give an error for those.", "scatter": "Independent searches of one solute's outer waters scatter by about 6 kJ/mol, which here is a standard deviation of about 1.3 in the value.", "log₁₀ K of binding": {"ωB97M-V": 10.0, "PBE0-D3(BJ)": 12.2, "r²SCAN-D4": 10.5}, "agreement": "The 3 methods agree in sign, and span 2.2, or 22% of ωB97M-V's value. They share the structures and the model of the water, whose errors aren't in that spread."}, {"model": "with no outer waters", "equation": "[Zn(H₂O)₆]²⁺ + C₆H₁₂NO₄⁻ ⇌ [Zn(C₆H₁₂NO₄)(H₂O)₂]⁺ + 4 H₂O", "known_error": "Against 553 binding constants that were measured, or follow from measured constants, ωB97M-V's values with no outer waters were 9.3 powers of ten off on average (185% of their mean size), with a mean error of +9.3. The other methods' average misses were: PBE0-D3(BJ) 10.0, r²SCAN-D4 10.1, LC-ωPBE-D3(BJ) 10.4, CCSD(T) 9.1 (on 188). Between like-charged cases that differ only in the ion or the ligand, the 2741 changes were off by 121% of their measured mean size, and 93% of the 1754 of a power of ten or more had the right sign. Within one oxidation state, the 2708 changes were off by 120% of their measured mean size, and 93% of the 1736 of a power of ten or more had the right sign. The check of ωB97M-V, whose marks were 2 powers of ten, 50% and 85%, was missed. For the 80 with a ligand that we class, like this one, as binding by three or more donors, the mean error was +16.8, with a standard deviation of 9.9. For the 137 with this case's charges, the mean error was +7.7, with a standard deviation of 4.2. For the 45 with this ion, the mean error was +8.0, with a standard deviation of 5.3. Too few have this ligand to give an error for those.", "log₁₀ K of binding": {"ωB97M-V": 17.4, "PBE0-D3(BJ)": 17.0, "r²SCAN-D4": 15.7, "LC-ωPBE-D3(BJ)": 19.8}, "agreement": "The 4 methods agree in sign, and span 4.1, or 24% of ωB97M-V's value. They share the structures and the model of the water, whose errors aren't in that spread.", "in_another_continuum": {"ωB97M-V in C-PCM": 18.9}}], "free_energy's_parts_kJ_per_mol": {"ωB97M-V energy in a vacuum": -726.0, "ωB97M-V SMD solvation": 686.4, "B3LYP-D4 nuclear motion, with spin and symmetry": -59.5, "total with no outer waters": -99.1, "ωB97M-V change to the model with outer waters": 41.9, "total with 12 outer waters": -57.2}, "species": [{"species": "[Zn(H₂O)₆]²⁺", "spin": "singlet", "coordination_number": 6, "shape": "octahedral", "bonds_to_the_centre": [{"donor": "H₂O", "B3LYP-D4_lengths_Å": [2.12, 2.12, 2.121, 2.125, 2.128, 2.128], "ωB97M-V_bond_orders": [0.11, 0.11, 0.11, 0.11, 0.11, 0.11]}], "ωB97M-V_charges_e": {"Zn": 1.58, "H₂O, on average": 0.07}, "most_positive_proton": {"on": "O", "ωB97M-V_charge_e": 0.436, "B3LYP-D4_bond_length_Å": 0.971}, "ωB97M-V_levels_eV": {"highest filled": -12.048, "lowest empty": 0.319}, "ωB97M-V_dipole_D": 6.14, "ωB97M-V_SMD_solvation_energy_kJ_per_mol": -912.2, "B3LYP-D4_zero_point_energy_kJ_per_mol": 382.4, "B3LYP-D4_symmetric_stretch_of_the_bonds_to_the_centre_cm⁻¹": 347, "symmetry_number": 24, "searched": {"relaxations by the learned potential": 264, "constitutions ranked by DFT": 9, "forms that DFT began to relax": 6}, "other_forms": [{"form": "[Zn(H₂O)₅]²⁺", "spin": "singlet", "shape": "trigonal bipyramidal", "donors": {"H₂O": 5}, "free_energy_above_it_with_no_outer_waters_kJ_per_mol": {"ωB97M-V": 15.4, "PBE0-D3(BJ)": 12.4, "r²SCAN-D4": 18.5, "LC-ωPBE-D3(BJ)": 10.0}}], "its_clusters_with_outer_waters": [{"hydrogen_bonds_given_to_the_outer_waters": 12, "hydrogen_bonds_taken_from_them": 5, "ωB97M-V_charge_on_them_e": 0.56, "B3LYP-D4_bonds_to_the_centre_Å": {"H₂O": [2.102, 2.126, 2.15, 2.161, 2.169, 2.171]}, "ωB97M-V_chemical_potential_less_that_with_no_outer_waters_kJ_per_mol": -14.2}, {"hydrogen_bonds_given_to_the_outer_waters": 12, "hydrogen_bonds_taken_from_them": 5, "ωB97M-V_charge_on_them_e": 0.54, "B3LYP-D4_bonds_to_the_centre_Å": {"H₂O": [2.125, 2.137, 2.139, 2.141, 2.162, 2.184]}, "ωB97M-V_chemical_potential_less_that_with_no_outer_waters_kJ_per_mol": -15.3}, {"hydrogen_bonds_given_to_the_outer_waters": 11, "hydrogen_bonds_taken_from_them": 4, "ωB97M-V_charge_on_them_e": 0.56, "B3LYP-D4_bonds_to_the_centre_Å": {"H₂O": [2.119, 2.123, 2.126, 2.138, 2.162, 2.198]}, "ωB97M-V_chemical_potential_less_that_with_no_outer_waters_kJ_per_mol": -17.9}]}, {"species": "C₆H₁₂NO₄⁻", "spin": "singlet", "the_ligands'_movable_protons_are_on": {"alcohol O": 2}, "most_positive_proton": {"on": "O", "ωB97M-V_charge_e": 0.372, "B3LYP-D4_bond_length_Å": 0.985}, "ωB97M-V_most_negative_donor's_charge_e": -0.76, "ωB97M-V_levels_eV": {"highest filled": -7.805, "lowest empty": 1.123}, "ωB97M-V_dipole_D": 12.23, "ωB97M-V_SMD_solvation_energy_kJ_per_mol": -266.5, "B3LYP-D4_zero_point_energy_kJ_per_mol": 498.7, "symmetry_number": 1, "searched": {"relaxations by the learned potential": 440, "constitutions ranked by DFT": 7, "forms that DFT began to relax": 13}, "its_clusters_with_outer_waters": [{"hydrogen_bonds_given_to_the_outer_waters": 0, "hydrogen_bonds_taken_from_them": 7, "ωB97M-V_charge_on_them_e": -0.53, "ωB97M-V_chemical_potential_less_that_with_no_outer_waters_kJ_per_mol": -14.4}, {"hydrogen_bonds_given_to_the_outer_waters": 0, "hydrogen_bonds_taken_from_them": 7, "ωB97M-V_charge_on_them_e": -0.47, "ωB97M-V_chemical_potential_less_that_with_no_outer_waters_kJ_per_mol": -15.6}, {"hydrogen_bonds_given_to_the_outer_waters": 0, "hydrogen_bonds_taken_from_them": 7, "ωB97M-V_charge_on_them_e": -0.48, "ωB97M-V_chemical_potential_less_that_with_no_outer_waters_kJ_per_mol": -11.0}]}, {"species": "[Zn(C₆H₁₂NO₄)(H₂O)₂]⁺", "spin": "singlet", "coordination_number": 6, "shape": "distorted octahedral", "opposite_each_other": ["H₂O and amine N of C₆H₁₂NO₄", "H₂O and carboxyl O of C₆H₁₂NO₄", "alcohol OH of C₆H₁₂NO₄ and alcohol OH of C₆H₁₂NO₄"], "bonds_to_the_centre": [{"donor": "carboxyl O of C₆H₁₂NO₄", "B3LYP-D4_lengths_Å": [2.047], "ωB97M-V_bond_orders": [0.14]}, {"donor": "amine N of C₆H₁₂NO₄", "B3LYP-D4_lengths_Å": [2.166], "ωB97M-V_bond_orders": [0.12]}, {"donor": "alcohol OH of C₆H₁₂NO₄", "B3LYP-D4_lengths_Å": [2.186, 2.186], "ωB97M-V_bond_orders": [0.09, 0.09]}, {"donor": "H₂O", "B3LYP-D4_lengths_Å": [2.087, 2.153], "ωB97M-V_bond_orders": [0.12, 0.1]}], "ωB97M-V_charges_e": {"Zn": 1.55, "C₆H₁₂NO₄": -0.69, "H₂O, on average": 0.07}, "the_ligands'_movable_protons_are_on": {"alcohol O, bound to the centre": 2}, "most_positive_proton": {"on": "O", "ωB97M-V_charge_e": 0.438, "B3LYP-D4_bond_length_Å": 0.971}, "ωB97M-V_levels_eV": {"highest filled": -9.64, "lowest empty": 0.458}, "ωB97M-V_dipole_D": 15.06, "ωB97M-V_SMD_solvation_energy_kJ_per_mol": -369.1, "B3LYP-D4_zero_point_energy_kJ_per_mol": 636.1, "symmetry_number": 1, "searched": {"relaxations by the learned potential": 264, "constitutions ranked by DFT": 32, "forms that DFT began to relax": 9}, "other_forms": [{"form": "[Zn(C₆H₁₂NO₄)(H₂O)₃]⁺", "spin": "singlet", "shape": "octahedral", "donors": {"amine N of C₆H₁₂NO₄": 1, "alcohol OH of C₆H₁₂NO₄": 1, "carboxyl O of C₆H₁₂NO₄": 1, "H₂O": 3}, "the_ligands'_movable_protons_are_on": {"alcohol O, bound to the centre": 1, "alcohol O": 1}, "free_energy_above_it_with_no_outer_waters_kJ_per_mol": {"ωB97M-V": 22.5, "PBE0-D3(BJ)": 20.7, "r²SCAN-D4": 17.3, "LC-ωPBE-D3(BJ)": 28.7}}, {"form": "[Zn(C₆H₁₂NO₄)(H₂O)]⁺", "spin": "singlet", "shape": "trigonal bipyramidal", "donors": {"amine N of C₆H₁₂NO₄": 1, "alcohol OH of C₆H₁₂NO₄": 2, "carboxyl O of C₆H₁₂NO₄": 1, "H₂O": 1}, "the_ligands'_movable_protons_are_on": {"alcohol O, bound to the centre": 2}, "free_energy_above_it_with_no_outer_waters_kJ_per_mol": {"ωB97M-V": 14.4, "PBE0-D3(BJ)": 9.2, "r²SCAN-D4": 15.4, "LC-ωPBE-D3(BJ)": 8.1}}], "B3LYP-D4_harmonic_wavenumbers_cm⁻¹": "16i 38 67 79 87 124 127 132 133 151 158 188 206 221 246 273 276 310 316 335 358 374 386 391 418 448 476 516 545 553 556 594 603 724 839 872 894 915 930 980 1011 1054 1058 1071 1075 1127 1168 1201 1225 1254 1282 1286 1310 1316 1337 1375 1389 1404 1432 1438 1448 1448 1470 1477 1482 1567 1576 1621 3039 3041 3060 3060 3072 3111 3112 3121 3125 3125 3749 3751 3781 3782 3825 3828", "B3LYP-D4_atoms_Å": "Zn 0.000 0.000 0.000; N -1.170 1.493 1.048; C -1.290 0.983 2.432; C 0.054 0.521 2.967; O 0.581 -0.464 2.056; C -2.463 1.535 0.330; C -2.256 1.620 -1.172; O -1.430 0.509 -1.574; C -0.426 2.767 0.969; C 0.915 2.696 0.225; O 1.276 1.577 -0.276; O 1.581 3.746 0.149; H -1.987 0.133 2.416; H -1.704 1.751 3.107; H 0.766 1.356 3.053; H -0.082 0.072 3.962; H -3.076 2.392 0.659; H -3.010 0.614 0.573; H -3.230 1.562 -1.681; H -1.764 2.561 -1.461; H -0.219 3.154 1.978; H -1.034 3.535 0.469; O -1.266 -1.725 0.233; O 1.332 -1.253 -1.007; H 1.917 -0.812 -1.644; H -2.157 -1.588 -0.129; H -1.400 -1.974 1.162; H 1.526 -0.604 2.225; H 0.939 -2.005 -1.480; H -1.075 0.664 -2.463", "its_clusters_with_outer_waters": [{"hydrogen_bonds_given_to_the_outer_waters": 6, "hydrogen_bonds_taken_from_them": 5, "ωB97M-V_charge_on_them_e": 0.19, "B3LYP-D4_bonds_to_the_centre_Å": {"carboxyl O of C₆H₁₂NO₄": [2.112], "alcohol OH of C₆H₁₂NO₄": [2.145, 2.226], "amine N of C₆H₁₂NO₄": [2.18], "H₂O": [2.074, 2.138]}, "ωB97M-V_chemical_potential_less_that_with_no_outer_waters_kJ_per_mol": -23.7}], "the_first_cluster's_B3LYP-D4_atoms_Å": "Zn 0.000 0.000 0.000; N -1.252 1.393 1.115; C -1.406 0.779 2.452; C -0.066 0.289 2.980; O 0.519 -0.576 2.000; C -2.513 1.437 0.345; C -2.250 1.724 -1.125; O -1.291 0.785 -1.634; C -0.578 2.705 1.159; C 0.642 2.823 0.245; O 1.176 1.746 -0.175; O 1.070 3.967 -0.022; H -2.090 -0.073 2.351; H -1.850 1.488 3.171; H 0.616 1.129 3.184; H -0.228 -0.259 3.922; H -3.199 2.204 0.746; H -3.001 0.458 0.448; H -3.195 1.637 -1.683; H -1.864 2.745 -1.271; H -0.209 2.905 2.176; H -1.280 3.517 0.920; O -1.241 -1.741 -0.033; O 1.467 -1.029 -1.045; H 2.165 -0.413 -1.378; H -1.626 -1.864 -0.931; H -0.727 -2.571 0.153; H 1.477 -0.744 2.216; H 1.116 -1.509 -1.850; H -0.761 1.224 -2.376; O 3.067 -1.182 2.526; H 3.130 -1.874 1.823; H 3.693 -0.491 2.262; O 0.548 -2.282 -3.208; H 0.683 -3.226 -2.955; H -0.421 -2.123 -3.142; O 3.102 0.983 -1.891; H 4.000 1.040 -1.532; H 2.520 1.496 -1.276; O 1.896 -0.007 -4.268; H 2.451 0.281 -3.515; H 1.496 -0.852 -3.973; O 2.677 -2.939 0.501; H 3.170 -3.544 -0.103; H 2.312 -2.235 -0.088; O 0.985 -4.789 -2.152; H 0.571 -5.590 -2.508; H 0.586 -4.648 -1.259; O 3.653 -4.722 -1.367; H 4.196 -4.327 -2.066; H 2.754 -4.814 -1.761; O 1.573 4.043 -2.726; H 2.500 3.826 -2.910; H 1.503 4.040 -1.740; O -2.057 -1.585 -2.643; H -2.927 -1.679 -3.057; H -1.940 -0.628 -2.424; O 0.015 1.911 -3.584; H 0.657 1.232 -3.903; H 0.573 2.667 -3.277; O 0.190 -4.001 0.368; H 1.110 -3.696 0.584; H -0.079 -4.597 1.083; O -3.488 -2.160 1.606; H -2.704 -1.983 1.040; H -3.882 -2.963 1.232"}], "run_times": ["a search by a learned potential (OrbMol-v2, with a cheap continuum), with single points by B3LYP-D4 in C-PCM water in PySCF, 2 runs (3 to 22 atoms): 18 to 226 s each on 8 vCPUs (AMD EPYC).", "relaxation of the likeliest forms by B3LYP-D4 in C-PCM water, in PySCF, 3 runs (19 to 23 atoms): 225 to 412 s each on 8 vCPUs (AMD EPYC, Intel Xeon).", "a search by a learned potential (OrbMol-v2, with a cheap continuum), with single points and forces by B3LYP-D4 in C-PCM water in PySCF (19 atoms): 164 s on 8 vCPUs (AMD EPYC).", "relaxation of the likeliest forms by B3LYP-D4 in C-PCM water, in PySCF (3 atoms): 17 s on 4 vCPUs (AMD EPYC).", "vibrations by B3LYP-D4 in C-PCM water, in PySCF (3 atoms): 5 s on 4 vCPUs (AMD EPYC).", "def2-TZVPD single points in PySCF, in four functionals in SMD water, and in ωB97M-V also in C-PCM and a vacuum, 6 runs (3 to 23 atoms): 11 to 1,092 s each on 4 vCPUs (AMD EPYC).", "vibrations by B3LYP-D4 in C-PCM water, in PySCF, 5 runs (16 to 30 atoms): 155 to 1,489 s each on 16 vCPUs (AMD EPYC).", "a search of outer waters by a learned potential (OrbMol-v2, with a cheap continuum), 7 runs (55 to 66 atoms): 774 to 2,126 s each on 32 vCPUs (AMD EPYC).", "relaxation with outer waters by B3LYP-D4 in C-PCM water, in PySCF, 6 runs (55 to 59 atoms): 706 to 1,177 s each on 16 vCPUs (AMD EPYC).", "vibrations with outer waters by B3LYP-D4 in C-PCM water, in PySCF, 16 runs (55 to 66 atoms): 1,772 to 4,640 s each on 32 vCPUs (AMD EPYC, Intel Xeon).", "def2-TZVPD single points in PySCF, in three functionals in SMD water, 3 runs (55 atoms): 1,024 to 1,275 s each on 16 vCPUs (AMD EPYC, Intel Xeon).", "a search by a learned potential (OrbMol-v2, with a cheap continuum), with single points by B3LYP-D4 in C-PCM water in PySCF (23 atoms): 289 s on 16 vCPUs (AMD EPYC).", "a search by a learned potential (OrbMol-v2, with a cheap continuum), with single points and forces by B3LYP-D4 in C-PCM water in PySCF, 2 runs (23 to 39 atoms): 237 to 1,379 s each on 16 vCPUs (AMD EPYC).", "def2-TZVPD single points in PySCF, in three functionals in SMD water, 4 runs (59 to 66 atoms): 695 to 1,292 s each on 32 vCPUs (AMD EPYC, Intel Xeon).", "relaxation of the likeliest forms by B3LYP-D4 in C-PCM water, in PySCF (36 atoms): 737 s on 16 vCPUs (AMD EPYC).", "def2-TZVPD single points in PySCF, in four functionals in SMD water, and in ωB97M-V also in C-PCM and a vacuum, 4 runs (27 to 33 atoms): 486 to 981 s each on 8 vCPUs (AMD EPYC).", "vibrations by B3LYP-D4 in C-PCM water, in PySCF (33 atoms): 1,055 s on 32 vCPUs (AMD EPYC).", "relaxation with outer waters by B3LYP-D4 in C-PCM water, in PySCF (66 atoms): 1,242 s on 32 vCPUs (AMD EPYC)."]}